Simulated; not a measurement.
{"formula": "RbYSnCl6", "space_group": "P312", "property": "relaxed structure and formation energy", "method": {"name": "r²SCAN+rVV10", "program": "dft"}, "notes": ["A learned potential took the relaxation's first steps, and DFT finished it. No distortion of lower symmetry was looked for, except any that an order of spins or orbitals brings, so the crystal may be unstable against one.", "The values with spin–orbit coupling rest on a further run, with no atom moved. All the others leave it out.", "The hull is built from a list of measured and predicted phases of these elements, in the same method. Most of those were relaxed by a learned potential and then loosely by DFT, which in a few left the potential's cell as it was.", "In our tests the cohesive energies of 22 transition metals missed by 0.4 eV per atom on average, and a compound carries its elements' errors in proportion.", "Our list of phases has no other structure of this formula, so none was compared.", "The gap of a halide in r²SCAN+rVV10 is typically 25 to 35% too narrow, by our tests.", "With spin–orbit coupling a gap in r²SCAN+rVV10 is usually too narrow, so it needn't be nearer the real one than the gap without."], "structure": {"cell": {"a": 7.216, "c": 6.638}, "sites": [["Rb", "1a", 0, 0, 0], ["Y", "1d", "1/3", "2/3", 0.5], ["Sn", "1f", "2/3", "1/3", 0.5], ["Cl", "6l", 0.0198, 0.3829, 0.2711]], "relaxed_in": "r²SCAN+rVV10", "before_relaxation": {"source": "a calculated one from the Alexandria database", "space_group": "P312", "cell": {"a": 7.281, "c": 7.112}, "sites": [["Rb", "1a", 0, 0, 0], ["Y", "1d", "1/3", "2/3", 0.5], ["Sn", "1f", "2/3", "1/3", 0.5], ["Cl", "6l", 0.0208, 0.3808, 0.2855]]}}, "values": {"formation_energy_eV_per_atom": -2.111, "energy_above_hull_meV_per_atom": 53, "cohesive_energy_eV_per_atom": 3.95, "band_gap_eV": 4.18, "gap_is_direct": false, "least_direct_gap_eV": 4.2, "density_g_per_cm3": 2.81, "volume_Å3_per_atom": 33.26, "magnetic_order": "none", "formation_energy_with_spin_orbit_eV_per_atom": -2.107, "band_gap_with_spin_orbit_eV": 3.97, "least_direct_gap_with_spin_orbit_eV": 3.97, "dimensions_of_bonding": 3, "is_polar": false, "nearest_neighbours_Å": {"Y–Cl": 2.64, "Sn–Cl": 2.83, "Rb–Cl": 3.24}, "neighbours": {"Rb": "6 Cl at 3.24 Å [RbCl₆ octahedron, angles 85 to 92°]", "Y": "6 Cl at 2.64 Å [YCl₆ octahedron, angles 84 to 96°]", "Sn": "6 Cl at 2.83 Å [SnCl₆ octahedron, angles 78 to 96°]", "Cl": "1 Y at 2.64 Å, 1 Sn at 2.83 Å and 1 Rb at 3.24 Å"}, "lowest_mixture_of_other_formulas": [{"formula": "RbY2Cl7", "space_group": "Pnma", "share_of_atoms": 0.556, "formation_energy_eV_per_atom": -2.672, "structure_is_from": "the Materials Project"}, {"formula": "RbSn2Cl5", "space_group": "I4/mcm", "share_of_atoms": 0.444, "formation_energy_eV_per_atom": -1.53, "structure_is_by_analogy": true}], "energy_above_that_mixture_meV_per_atom": 53}, "notes_on_the_results": {"notes": ["Through its 6 Cl, Y shares edges with 3 Sn. Through its 6 Cl, Sn shares edges with 3 Y. That count leaves out Rb.", "The formation energy is relative to bcc Rb, hcp Y (ferromagnetic in r²SCAN+rVV10, unlike the real metal; the moments lower that metal by about 40 meV per Y atom), grey Sn and Cl₂ molecules.", "No moments survive from a start with parallel spins.", "The band gap is indirect, from a point near k = (0.67, −0.33, 0.24) to A. The least direct gap lies at a point near k = (0.67, −0.33, 0.23). Here k is in the reciprocal axes of the conventional cell."], "on_the_method": {"known_error": "On compounds with a large volume per atom in our tests, it missed measured formation enthalpies by 0.06 eV per atom and volumes by 1.7% on average. Its competing phases and elements may have used any of our builds. Put on one zero, their energies agreed within 0.13 meV per atom in nine of ten, but about one magnetic run in fifty ended in another state."}}, "run_times": {"relaxation_and_ground_state": ["The learned potential PET-MAD, first guess at the structure, which DFT may not use (9 atoms): 11 s on 4 vCPUs (AMD EPYC).", "r²SCAN+rVV10 single point, 3 runs (9 atoms): from 9 s (3×3×3 k-mesh) to 27 s (4×4×4 k-mesh, spin-polarised) on 4 vCPUs (Intel Xeon), summing to 55 s.", "r²SCAN+rVV10 relaxation, 2 runs (9 atoms, 4×4×4 k-mesh): 16 s (2 steps) and 33 s (8 steps) on 4 vCPUs (Intel Xeon).", "r²SCAN+rVV10 single point with band energies (9 atoms, 4×4×4 k-mesh, bands at 49 k-points): 8 s on 16 vCPUs (AMD EPYC).", "r²SCAN+rVV10 single point with band energies (9 atoms, 4×4×4 k-mesh, bands at 17 k-points): 16 s on 4 vCPUs (Intel Xeon).", "r²SCAN+rVV10+SOC single point with band energies, 2 runs (9 atoms, 3×3×3 k-mesh): 6 s (with a search for the band edges over many further k-points) and 9 s (bands at 9 k-points) on 16 vCPUs.", "Together these used 15 vCPU-minutes."]}}